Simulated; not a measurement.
{"property": "formation energy and charge levels of a defect in a 2D semiconductor or insulator", "host": "monolayer h-BN (honeycomb)", "formula": "BN", "defect": "Sc on a site of N", "symbol": "Sc_N", "series": ["Atoms on a site of N, in monolayer h-BN, with what is put in changing", "Monolayers with Sc on the site of an anion, with the host changing"], "method": "Plane-wave PAW DFT in our DFT code, on a free-standing monolayer that repeats only in its plane, with no symmetry and no vibrations. r²SCAN+rVV10 made 101 rough relaxations in a cell of 50 sites at one k-point, from different sites, remade bonds, random moves and net spins, and from the lowest neutral shapes among 120 relaxations in a learned potential. The search had no starts from the learned potential PET-MAD. In 3,051 other cases its starts gave a neutral form over 0.1 eV (4% of a typical gap) below the other first starts' in 1.0%, and such a form of another defect in 2.4%. That test covered only neutral states. r²SCAN+rVV10 relaxed the lowest few at each charge in the main cell of 162 sites at Γ, and HSE06, which has no dispersion here, relaxed the lowest few of those, and each charge's shape at the next. r²SCAN+rVV10 also tried HSE06's lowest. rev-vdW-DF2 relaxed only r²SCAN+rVV10's lowest, or failing that HSE06's. Each of these three functionals has its own lattice, which is held. Forces were brought under 0.025 eV/Å. The charges from −2 to +2 were tried. The screened hybrid is a single point on HSE06's structure. It is r²SCAN with a share of exact exchange that follows the sheet's calculated screening, from 18% at short range to 100% at long range. Spin–orbit coupling is only in the values that name it, which are single points with any moment along the normal. Each listed charge's lowest state in the main cell was tested by our DFT code's search for lower electronic states. A charged cell is corrected to a lone defect by our own form of the dielectric-slab correction (after Komsa and others, Phys. Rev. X 4, 031044), with r²SCAN+rVV10's static polarisabilities and the far atoms' potentials.", "lab_check_and_known_error": "This kind missed its lab check for levels, sites and ionisation energies, and passed it for the type of doping. The levels were measured by tunnelling in Mo and W dichalcogenides on substrates, while these sheets are free, and are themselves uncertain by 0.1 to 0.35 eV. With spin–orbit shifts added, HSE06's one-electron levels missed 21 measured depths by 0.30 eV on average (14% of the gap, against a mark of 10%), mostly by being shallower, and ordered 87% of clearly different pairs rightly. Its charge transition levels missed 12 by 0.29 eV (15%), the screened hybrid's by 0.27 (14%), and both ordered only 55% rightly. HSE06 had the measured type of doping in 24 of 26 cases, and the site, shape or spin in 10 of 14, some of them measured on thicker crystals, and two hosts' ionisation energies missed by 3% on average. Before doubtful measurements were set aside those were 25 of 29, 10 of 15 and, for three hosts, 6%. No formation energy was checked against a measurement. In r²SCAN+rVV10, and mostly in Mo and W dichalcogenides, a cell about twice as large moved formation energies and levels by 0.02 eV on average (under 1% of the mean energy or gap), though a shallow carrier's can move by 0.2. In that functional VASP repeated 49 formation energies to 0.02 eV on average (0.7% of their mean size), and 99 levels to under 0.01 eV (0.3% of the gap). In 59 cases from across this kind, a search with three times the starts found an HSE06 state that was over 0.1 eV lower (4% of a typical gap) at 10 of 195 charges, by up to 0.85 eV, though at none in a Mo or W dichalcogenide.", "definitions": "A defect counts as named while its guests stay near their sites and no other atom leaves its own by most of a bond. Other defects of the same atoms, such as swaps, weren't searched in full. Charge transition levels are thermodynamic, between the lowest shapes and spins found at each charge, and include the weakly screened energy of charging a sheet in vacuum. Of the band gaps, only the screened hybrid's and G₀W₀'s have that energy too, so a level just beyond another method's edge (a negative depth) can be inside a free sheet's gap. The screened hybrid's depths can be a few tenths of an eV too large, as its gap is mostly wider than G₀W₀'s and lacks spin–orbit coupling. A substrate or a dielectric would narrow the gap, and make donors and acceptors shallower. A carrier spreads over the cell if its mean weight on the outer half of the atoms is over 60% of that on all. A charge that is only such a carrier isn't counted, and a method that doesn't hold a charge has no value for its levels. A defect that is positive at mid-gap acts as a donor, and one that is negative as an acceptor, while a neutral one may still be a deep trap. There two charges are given where a level lies within 0.1 eV, and a neutral defect's spread carrier counts as given up. The screening length is 2π times the in-plane polarisability. One-electron levels are Kohn–Sham eigenvalues above that method's valence band, aligned by the far atoms with no charge correction. They're among the ten bands on either side of the last filled one, less those that spread over the cell. Without spin or spin–orbit coupling each holds two electrons. HSE06's solid reservoirs have r²SCAN+rVV10's cells, which are scaled to its own minimum unless they hold layers, chains or molecules. In a limit that is rich in one of the host's elements, the monolayer sets the other's, and no further compound is considered. A method in which the monolayer is unstable against its elements has no such limits. Heights count from the bent sheet, and nearest atoms are in Å from the defect's middle, with z along the normal. Moments are Hirshfeld's. A small v is a vacancy.", "notes": ["The bottom of this sheet's conduction band is a weakly bound state near the vacuum level, so depths from it are less sure.", "In HSE06 and r²SCAN+rVV10 neutral Sc_N is metastable, since the same atoms are lower as another defect, which is described at the end. No barrier between them was calculated, and no other neutral value is of that form.", "Sc_N(+2) is counted, in r²SCAN+rVV10 and the runs that start from it, with a net spin of 2 μB.", "Sc_N(+2) has another spin within 0.05 eV in HSE06, so its spin is undecided.", "Sc_N(+2) bends or strains the whole cell, so its energy depends on the cell's size.", "Sc_N(+1) bends or strains the whole cell, so its energy depends on the cell's size.", "Sc_N(-1) bends or strains the whole cell, so its energy depends on the cell's size.", "In HSE06 the level to the charge -2 lies well inside the conduction band, and isn't listed."], "host_values": {"lattice_constants_Å": {"HSE06": [2.495], "r²SCAN+rVV10": [2.499], "rev-vdW-DF2": [2.509]}, "bonds_in_HSE06_Å": {"B–N": [1.44]}, "band_gap_eV": {"HSE06": 5.67, "screened hybrid": 7.72, "r²SCAN+rVV10": 5.21, "rev-vdW-DF2": 4.36, "r²SCAN+rVV10 with spin–orbit coupling": 5.21, "G₀W₀ from r²SCAN, on HSE06's structure": 7.34}, "valence_band_from_the_vacuum_eV": {"HSE06": -6.57, "screened hybrid": -7.85, "r²SCAN+rVV10": -6.04, "rev-vdW-DF2": -5.97, "r²SCAN+rVV10 with spin–orbit coupling": -6.04}, "static_screening_length_in_r²SCAN+rVV10_Å": 8.6, "formation_energy_eV_per_formula_unit": {"HSE06": -2.67, "r²SCAN+rVV10": -2.69, "rev-vdW-DF2": -2.55}}, "formation_energy_when_neutral_eV": {"caution": "Some of these results are doubtful; see the notes after them.", "from hcp Sc and N₂ gas": {"HSE06": 9.67, "r²SCAN+rVV10": 9.74, "rev-vdW-DF2": 9.38}, "on the two limits": "They are lower bounds, since a guest's own compounds with the host's elements may form first, which can raise them by several eV.", "B-rich, with Sc from hcp Sc": {"HSE06": 7.0, "r²SCAN+rVV10": 7.05, "rev-vdW-DF2": 6.83}, "N-rich, with Sc from hcp Sc": {"HSE06": 9.67, "r²SCAN+rVV10": 9.74, "rev-vdW-DF2": 9.38}, "notes_on_the_results": {"caution": ["At the charge 0 the same atoms were 1.2 eV lower as another defect, in HSE06, which isn't counted. The defect bends or strains the whole cell, so its energies depend on the cell's size, and a substrate would change them."]}}, "charge_with_the_Fermi_level_at_mid_gap": {"HSE06": "0", "screened hybrid": "0", "r²SCAN+rVV10": "0", "rev-vdW-DF2": "0"}, "charges_stable_within_the_gap": {"HSE06": [1, 0, -1], "screened hybrid": [2, 1, 0, -1]}, "charge_transition_levels": [{"transition": "(+2/+1)", "caution": "Some of these results are doubtful; see the notes after them.", "from_the_vacuum_eV": {"HSE06": -7.07, "screened hybrid": -7.17, "r²SCAN+rVV10": -7.0, "rev-vdW-DF2": -7.29, "r²SCAN+rVV10 with spin–orbit coupling": -7.0}, "above_the_valence_band_eV": {"HSE06": -0.5, "screened hybrid": 0.68, "r²SCAN+rVV10": -0.96, "rev-vdW-DF2": -1.32, "r²SCAN+rVV10 with spin–orbit coupling": -0.96}, "below_the_conduction_band_eV": {"HSE06": 6.17, "screened hybrid": 7.04, "r²SCAN+rVV10": 6.16, "rev-vdW-DF2": 5.68, "r²SCAN+rVV10 with spin–orbit coupling": 6.16}, "notes_on_the_results": {"caution": ["At the charge +2, r²SCAN+rVV10 has another shape or spin than HSE06, and rev-vdW-DF2 starts from that."]}}, {"transition": "(+1/0)", "caution": "Some of these results are doubtful; see the notes after them.", "from_the_vacuum_eV": {"HSE06": -4.53, "screened hybrid": -4.62, "r²SCAN+rVV10": -4.54, "rev-vdW-DF2": -4.72, "r²SCAN+rVV10 with spin–orbit coupling": -4.54}, "above_the_valence_band_eV": {"HSE06": 2.04, "screened hybrid": 3.23, "r²SCAN+rVV10": 1.5, "rev-vdW-DF2": 1.25, "r²SCAN+rVV10 with spin–orbit coupling": 1.5}, "below_the_conduction_band_eV": {"HSE06": 3.63, "screened hybrid": 4.49, "r²SCAN+rVV10": 3.7, "rev-vdW-DF2": 3.11, "r²SCAN+rVV10 with spin–orbit coupling": 3.7}, "notes_on_the_results": {"caution": ["At the charge 0 the same atoms were 1.2 eV lower as another defect, in HSE06, which isn't counted."]}}, {"transition": "(0/-1)", "caution": "Some of these results are doubtful; see the notes after them.", "from_the_vacuum_eV": {"HSE06": -1.92, "screened hybrid": -1.89, "r²SCAN+rVV10": -1.91, "rev-vdW-DF2": -2.28, "r²SCAN+rVV10 with spin–orbit coupling": -1.91}, "above_the_valence_band_eV": {"HSE06": 4.64, "screened hybrid": 5.96, "r²SCAN+rVV10": 4.13, "rev-vdW-DF2": 3.7, "r²SCAN+rVV10 with spin–orbit coupling": 4.13}, "below_the_conduction_band_eV": {"HSE06": 1.02, "screened hybrid": 1.77, "r²SCAN+rVV10": 1.08, "rev-vdW-DF2": 0.67, "r²SCAN+rVV10 with spin–orbit coupling": 1.08}, "notes_on_the_results": {"caution": ["At the charge 0 the same atoms were 1.2 eV lower as another defect, in HSE06, which isn't counted."]}}], "agreement_of_the_methods": "HSE06, r²SCAN+rVV10 and rev-vdW-DF2 agree on the sign of the formation energy from the elements, and span 0.36 eV, or 4% of the largest. HSE06, screened hybrid, r²SCAN+rVV10 and rev-vdW-DF2 agree on its charge at mid-gap. From the vacuum, the 4 functionals' (+2/+1) levels span 0.29 eV, or 5% of HSE06's gap. From the vacuum, the 4 functionals' (+1/0) levels span 0.19 eV, or 3% of HSE06's gap. From the vacuum, the 4 functionals' (0/-1) levels span 0.39 eV, or 7% of HSE06's gap.", "states": [{"charge": 2, "method": "HSE06", "net_spin_μB": 0, "structure": "One Sc lies 1.76 Å along the normal and 1.04 Å sideways from a site of N, with 3 B at 2.12, 2.30 and 2.56 Å and 2 N at 2.31 Å. From it, that site's other neighbours are 1 B at 3.05 Å. The sheet bends by 0.5 Å across the cell.", "Bader_charges_e": ["Sc +1.50"], "one_electron_levels_in_the_gap_eV": {"HSE06": ["1.70: empty, 49% on Sc, 35% on B, 17% on N", "2.10: empty, 66% on Sc, 22% on B, 13% on N", "2.52: empty, 86% on Sc, 9% on B, 5% on N", "2.90: empty, 76% on Sc, 17% on B, 7% on N", "3.04: empty, 79% on Sc, 12% on B, 8% on N", "3.25: empty, 45% on B, 37% on Sc, 18% on N", "4.33: empty, 44% on Sc, 37% on B, 19% on N", "4.99: empty, 73% on B, 19% on N, 8% on Sc", "5.05: empty, 62% on B, 21% on N, 17% on Sc", "5.20: empty, 67% on B, 25% on N, 8% on Sc"], "r²SCAN+rVV10 with spin–orbit coupling": ["0.97: empty", "1.33: empty", "1.44: empty", "1.72: empty", "1.83: empty", "1.86: empty", "2.22: empty", "2.46 (×2): empty", "2.49: empty", "2.54: empty", "3.02: empty", "3.10: empty", "3.71: empty", "3.80: empty", "4.00: empty", "4.25: empty", "4.28: empty", "4.35: empty", "4.46: empty"]}, "charge_correction_eV": 3.82, "nearest_atoms": ["Sc 0.42 -0.31 -2.08", "B -0.54 -1.13 -0.15", "B -1.69 0.98 -0.28", "B 0.91 1.21 -0.69", "N 0.77 -1.79 -0.33", "N 2.08 0.33 -0.61", "N -1.61 2.40 -0.25", "N -2.90 0.28 -0.20", "N -1.70 -1.86 0.03", "B 2.09 -1.10 -0.32", "N 0.87 2.52 -0.25", "B -0.40 3.21 -0.20", "B -2.97 -1.16 -0.04"], "next_states_found": [{"higher_by_eV": {"HSE06": 0.05}, "net_spin_μB": 2, "structure": "One Sc lies 1.81 Å along the normal and 0.62 Å sideways from a site of N, with 4 B at 2.28 (×2), 2.64 and 2.90 Å and 2 N at 2.62 Å. The sheet bends by 0.3 Å across the cell."}]}, {"charge": 1, "method": "HSE06", "net_spin_μB": 1, "structure": "One Sc lies 1.90 Å along the normal and 1.15 Å sideways from a site of N, with 3 B at 2.18, 2.35 and 2.60 Å and 2 N at 2.32 and 2.48 Å. From it, that site's other neighbours are 1 B at 3.19 Å. Around a taken site of N, B–B has closed from 2.50 to 2.12 Å. The sheet bends by 0.6 Å across the cell.", "largest_moments_μB": ["Sc 0.66", "B 0.14"], "Bader_charges_e": ["Sc +1.30"], "one_electron_levels_in_the_gap_eV": {"HSE06": ["0.51: up, filled, 41% on B, 41% on Sc, 18% on N", "1.31: up, filled, 52% on Sc, 32% on B, 16% on N", "3.16: up, empty, 77% on Sc, 13% on B, 10% on N", "3.48: up, empty, 61% on Sc, 29% on B, 10% on N", "3.72: up, empty, 56% on Sc, 33% on B, 11% on N", "3.99: up, empty, 76% on Sc, 15% on B, 9% on N", "4.07: up, empty, 77% on Sc, 14% on B, 9% on N", "4.90: up, empty, 50% on Sc, 32% on B, 18% on N", "5.64: up, empty, 65% on B, 24% on N, 11% on Sc", "0.73: down, filled, 50% on B, 30% on Sc, 19% on N", "3.20: down, empty, 56% on Sc, 30% on B, 13% on N", "3.53: down, empty, 52% on Sc, 34% on B, 14% on N", "3.75: down, empty, 67% on Sc, 25% on B, 8% on N", "4.00: down, empty, 58% on Sc, 30% on B, 11% on N", "4.26: down, empty, 75% on Sc, 15% on B, 10% on N", "4.47: down, empty, 77% on Sc, 14% on B, 9% on N", "5.29: down, empty, 48% on Sc, 31% on B, 20% on N"], "r²SCAN+rVV10 with spin–orbit coupling": ["0.51: filled", "0.69: filled", "1.11: filled", "2.42: empty", "2.57: empty", "2.61: empty", "2.69: empty", "2.90: empty", "2.94: empty", "3.14: empty", "3.22: empty", "3.28: empty", "3.49: empty", "3.66: empty", "4.15: empty", "4.55: empty", "4.89: empty", "4.99 (×2): empty", "5.06: empty", "5.14: empty", "5.18: empty"]}, "charge_correction_eV": 0.99, "nearest_atoms": ["Sc -0.55 -0.15 2.24", "B -0.48 0.96 0.17", "B 1.64 0.92 0.18", "B 0.63 -1.48 0.97", "N -1.78 0.15 0.29", "N 2.90 0.16 0.22", "N -0.68 -2.05 0.64", "N 1.77 2.34 0.11", "N -0.66 2.36 0.00", "B -1.89 -1.32 0.33", "N 1.81 -2.07 0.49", "B 3.01 -1.30 0.30", "B 0.56 3.11 0.00"], "next_states_found": [{"higher_by_eV": {"HSE06": 0.01}, "net_spin_μB": 1, "structure": "One Sc lies 1.87 Å along the normal and 0.42 Å sideways from a site of N, with 3 B at 2.27, 2.30 and 2.40 Å and 1 N at 2.86 Å. The sheet bends by 0.6 Å across the cell."}, {"higher_by_eV": {"HSE06": 0.02}, "net_spin_μB": 1, "structure": "One Sc lies 1.83 Å along the normal and 1.07 Å sideways from a site of N, with 4 B at 2.18, 2.36, 2.89 and 2.94 Å and 2 N at 2.32 and 2.57 Å. Around a taken site of N, B–B has closed from 2.50 to 2.04 Å. The sheet bends by 0.5 Å across the cell."}]}, {"charge": 0, "method": "HSE06", "net_spin_μB": 2, "structure": "One Sc lies 2.02 Å along the normal and 0.11 Å sideways from a site of N, with 3 B at 2.30 and 2.37 (×2) Å. The sheet bends by 0.6 Å across the cell.", "largest_moments_μB": ["Sc 1.21", "B 0.21", "B 0.21", "N 0.06", "N 0.06"], "Bader_charges_e": ["Sc +0.94"], "one_electron_levels_in_the_gap_eV": {"HSE06": ["1.79: up, filled, 48% on B, 35% on Sc, 17% on N", "2.07: up, filled, 48% on Sc, 34% on B, 18% on N", "2.64: up, filled, 59% on Sc, 28% on B, 13% on N", "4.56: up, empty, 52% on Sc, 38% on B, 10% on N", "4.98: up, empty, 72% on Sc, 15% on B, 12% on N", "5.06: up, empty, 63% on Sc, 25% on B, 12% on N", "5.28: up, empty, 63% on Sc, 23% on B, 14% on N", "5.43 (×2): up, empty, 56% on Sc, 28% on B, 16% on N", "2.04: down, filled, 52% on B, 30% on Sc, 18% on N", "4.07: down, empty, 53% on Sc, 34% on B, 13% on N", "4.71: down, empty, 46% on B, 39% on Sc, 14% on N", "5.16: down, empty, 50% on Sc, 38% on B, 12% on N", "5.55: down, empty, 47% on B, 33% on Sc, 20% on N", "5.64: down, empty, 68% on Sc, 20% on B, 12% on N"], "r²SCAN+rVV10 with spin–orbit coupling": ["1.76: filled", "1.91: filled", "1.97: filled", "2.25: filled", "3.53: empty", "3.84: empty", "3.87: empty", "4.05: empty", "4.15: empty", "4.44: empty", "4.48: empty", "4.54: empty", "4.57: empty", "4.68: empty", "4.72: empty", "4.95: empty", "5.11: empty"]}, "nearest_atoms": ["Sc -0.05 -0.03 2.52", "B -0.05 -1.37 0.56", "B -1.21 0.65 0.56", "B 1.44 0.83 1.00", "N -1.16 2.12 0.42", "N 1.25 -2.06 0.42", "N -2.47 0.00 0.27", "N -1.24 -2.14 0.27", "N 2.59 0.06 0.53", "N 1.35 2.21 0.53", "B 2.54 -1.37 0.41", "B 0.08 2.88 0.41", "B -2.49 -1.44 0.19"], "next_states_found": [{"higher_by_eV": {"HSE06": 0.15}, "net_spin_μB": 2, "structure": "One Sc lies 2.01 Å along the normal and 1.10 Å sideways from a site of N, with 3 B at 2.31, 2.42 and 2.98 Å and 2 N at 2.48 and 2.68 Å. From it, that site's other neighbours are 1 B at 3.08 Å. Around a taken site of N, B–B has closed from 2.50 to 1.94 Å. The sheet bends by 0.5 Å across the cell."}, {"higher_by_eV": {"HSE06": 0.18}, "net_spin_μB": 0, "structure": "One Sc lies 1.95 Å along the normal and 0.27 Å sideways from a site of N, with 3 B at 2.27 (×2) and 2.37 Å. The sheet bends by 0.6 Å across the cell."}]}, {"charge": -1, "method": "HSE06", "net_spin_μB": 1, "structure": "One Sc lies 2.07 Å along the normal from a site of N, with 3 B at 2.30 (×2) and 2.39 Å. The sheet bends by 0.7 Å across the cell.", "largest_moments_μB": ["Sc 0.65", "B 0.20"], "Bader_charges_e": ["Sc +0.78"], "one_electron_levels_in_the_gap_eV": {"HSE06": ["0.03: up, filled, 62% on N, 33% on B, 5% on Sc", "0.20: up, filled, 61% on N, 35% on B", "0.49: up, filled, 85% on N, 15% on B", "3.13: up, filled, 53% on B, 31% on Sc, 16% on N", "3.21: up, filled, 46% on B, 37% on Sc, 17% on N", "3.75: up, filled, 61% on Sc, 29% on B, 10% on N", "5.32: up, empty, 52% on Sc, 37% on B, 11% on N", "0.41: down, filled, 63% on B, 26% on N, 10% on Sc", "0.49: down, filled, 85% on N, 15% on B", "3.24: down, filled, 54% on B, 29% on Sc, 17% on N", "3.69: down, filled, 46% on B, 40% on Sc, 14% on N", "5.20: down, empty, 55% on Sc, 32% on B, 13% on N"], "r²SCAN+rVV10 with spin–orbit coupling": ["0.07: filled", "0.23: filled", "0.42: filled", "0.49 (×2): filled", "3.02: filled", "3.05: filled", "3.10: filled", "3.30: filled", "3.35: filled", "4.57: empty", "4.68: empty", "5.02: empty", "5.17: empty"]}, "charge_correction_eV": 0.96, "nearest_atoms": ["Sc 0.00 -0.01 2.71", "B 0.00 -1.38 0.75", "B 1.36 0.72 1.01", "B -1.36 0.72 1.01", "N 1.25 -2.12 0.46", "N -1.25 -2.12 0.46", "N 1.26 2.14 0.56", "N -1.26 2.14 0.56", "N 2.54 0.01 0.49", "N -2.54 0.01 0.49", "B 0.00 2.84 0.49", "B 2.51 -1.42 0.38", "B -2.51 -1.42 0.39"], "next_states_found": [{"higher_by_eV": {"HSE06": 0.03}, "net_spin_μB": 1, "structure": "One Sc lies 2.08 Å along the normal from a site of N, with 3 B at 2.31 and 2.35 (×2) Å. The sheet bends by 0.7 Å across the cell."}, {"higher_by_eV": {"HSE06": 0.4}, "net_spin_μB": 3, "structure": "One Sc lies 2.03 Å along the normal and 0.65 Å sideways from a site of N, with 4 B at 2.41 (×2), 2.47 and 3.04 Å and 2 N at 2.80 Å. Around a taken site of N, B–B has closed from 2.50 to 1.95 Å. The sheet bends by 0.5 Å across the cell."}]}], "lowest_neutral_shapes_of_the_search": [{"method": "r²SCAN+rVV10, roughly, in the small cell", "above_the_lowest_eV": 0.0, "net_spin_μB": 2, "structure": "One Sc lies 2.01 Å along the normal and 0.14 Å sideways from a site of N, with 3 B at 2.30 and 2.38 (×2) Å. The sheet bends by 0.4 Å across the cell."}, {"method": "r²SCAN+rVV10, roughly, in the small cell", "above_the_lowest_eV": 0.2, "net_spin_μB": 2, "structure": "One Sc lies 1.99 Å along the normal and 1.12 Å sideways from a site of N, with 3 B at 2.31, 2.41 and 2.92 Å and 2 N at 2.45 and 2.75 Å. From it, that site's other neighbours are 1 B at 3.10 Å. Around a taken site of N, B–B has closed from 2.50 to 1.99 Å. The sheet bends by 0.3 Å across the cell."}, {"method": "r²SCAN+rVV10, roughly, in the small cell", "above_the_lowest_eV": 0.32, "net_spin_μB": 0, "structure": "One Sc lies 1.86 Å along the normal and 1.08 Å sideways from a site of N, with 3 B at 2.17 (×2) and 2.65 Å and 2 N at 2.39 and 2.52 Å. From it, that site's other neighbours are 1 B at 3.06 Å. The sheet bends by 0.4 Å across the cell."}, {"method": "r²SCAN+rVV10, roughly, in the small cell", "above_the_lowest_eV": 0.35, "net_spin_μB": 0, "structure": "One Sc lies 1.75 Å along the normal and 1.10 Å sideways from a site of N, with 4 B at 2.13, 2.44, 2.79 and 2.98 Å and 2 N at 2.31 and 2.37 Å. Of the host's atoms, these have drawn together: B–B from 2.50 to 1.85 Å. The sheet bends by 0.3 Å across the cell."}], "the_same_neutral_atoms_as_another_defect": {"lower_by_eV": {"HSE06": 1.21, "r²SCAN+rVV10": 1.35}, "method": "HSE06", "net_spin_μB": 0, "structure": "One B lies 0.94 Å along the normal and 0.26 Å sideways from a site of N, with 2 B at 1.59 Å and 1 Sc at 2.41 Å. One Sc lies 0.99 Å along the normal and 0.57 Å sideways from a site of B, with 2 N at 1.96 Å and 5 B at 2.41, 2.60 (×2) and 2.78 (×2) Å. Those two sites are 1.44 Å apart. The sheet bends by 0.5 Å across the cell."}, "run_times": ["r²SCAN+rVV10 single point in our DFT code (50 atoms): 9 s on 4 vCPUs (AMD EPYC).", "r²SCAN+rVV10 rough relaxations of the search, up to eight in turn, in our DFT code, 21 runs (50 atoms): 110 to 2,248 s each on 4 vCPUs (AMD EPYC 9755).", "relaxations with a learned potential, and not DFT (50 atoms): 12 s on one shared H100.", "r²SCAN+rVV10 single point in our DFT code, 7 runs (162 atoms): 28 to 175 s each on 16 vCPUs (AMD EPYC, AMD EPYC 9755, Intel Xeon 6975P-C).", "r²SCAN+rVV10 relaxation in our DFT code, 18 runs (162 atoms): 179 to 1,737 s each on 16 vCPUs (AMD EPYC 9755, Intel Xeon 6975P-C).", "HSE06 single point in our DFT code (162 atoms): 16 s on one H200.", "HSE06 relaxation in our DFT code, 18 runs (162 atoms): 17 to 50 s each on one H100.", "r²SCAN+rVV10 search for a lower electronic state in our DFT code, 9 runs (162 atoms): 242 to 2,691 s each on 16 vCPUs (AMD EPYC 9755, Intel Xeon 6975P-C).", "HSE06 search for a lower electronic state in our DFT code, 9 runs (162 atoms): 30 to 145 s each on one H100.", "screened hybrid single point in our DFT code (162 atoms): 33 s on one H200.", "screened hybrid single point with a search for a lower electronic state in our DFT code, 5 runs (162 atoms): 46 to 128 s each on one H100.", "rev-vdW-DF2 single point in our DFT code (162 atoms): 27 s on 16 vCPUs (AMD EPYC).", "rev-vdW-DF2 relaxation with a search for a lower electronic state in our DFT code, 5 runs (162 atoms): 404 to 740 s each on 16 vCPUs (AMD EPYC 9755, Intel Xeon 6975P-C, Intel Xeon Platinum 8488C).", "r²SCAN+rVV10 spin–orbit single point in our DFT code (162 atoms): 14 s on one H200.", "r²SCAN+rVV10 spin–orbit single point with a search for a lower electronic state in our DFT code, 5 runs (162 atoms): 23 to 39 s each on one H100."]}